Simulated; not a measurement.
{"formula": "Ca4Ge5Si2", "space_group": "P2/m", "property": "orbital make-up of the electronic states", "method": {"name": "r²SCAN, with Löwdin's projections of the states", "program": "our DFT code", "known_error": "In our tests on 61 crystals, our DFT code and VASP agreed within 0.05 eV on a centre and 1 point on a share nine times in ten, but another choice of orbitals often changes a share by 10 to 60% of itself, and typically moves a centre by 0.1 eV, or by 0.3 for an early metal's d and 0.7 for a metal's p."}, "notes": ["Our DFT code projects the states on free atoms' orbitals, made orthogonal by Löwdin's method, and our own script averages over energy, so counts and shares are approximate.", "A shell's centre is the mean energy of the middle 80% of its filled states, over all its element's atoms, and its marks are the means around their 10% and 90% points. Its count includes its share of the bonds, so a formally empty shell has one too.", "Energies are from the Fermi level, and states are counted down to −17 eV. A shell may have gaps between its marks, so its centre is a mean and needn't be a level. Weight in a distant band can pull a mark far out, and the centre too.", "Densities of states are of both spins, and are converged to about 5%, except beside narrow peaks and in dips. Those at the Fermi level are averaged over about 0.1 eV, so beside a steep edge they take in its tail.", "The rest of the states lies in shells that aren't named, such as most elements' outer s, or in no orbital, as between the atoms. Most metals' empty p shells aren't projected on, so their neighbours' counts and shares take in part of that weight.", "The empty d shell of Ca is projected on for the shares, and not for the counts.", "The d shell of Ca is wide enough to take in part of the neighbours' states, so its weight at the Fermi level can be too high."], "values": {"filled_shells": {"Ge 4s": {"electrons_per_atom": 1.6, "centre_eV": -8.46, "lower_mark_eV": -11.2, "upper_mark_eV": -3.0}, "Ge 4p": {"electrons_per_atom": 3.2, "centre_eV": -2.96, "lower_mark_eV": -7.4, "upper_mark_eV": -0.9}, "Si 3p": {"electrons_per_atom": 3.3, "centre_eV": -3.81, "lower_mark_eV": -8.8, "upper_mark_eV": -1.1}}, "states_at_the_fermi_level_per_eV_per_atom": 0.37, "mean_states_per_eV_per_atom_in_ranges_from_the_fermi_level": {"−1.5 to 0 eV": 0.35, "−0.3 to 0 eV": 0.35, "0 to 0.3 eV": 0.39, "0 to 1.5 eV": 0.41}, "shares_at_the_fermi_level_percent": {"Ge 4p": 38, "Ca 3d": 35, "Si 3p": 13, "Ge 4s": 6, "the rest": 8}, "states_at_the_fermi_level_per_eV_per_atom_of_its_element": {"Ca 3d": 0.36, "Ge 4s": 0.047, "Ge 4p": 0.31, "Si 3p": 0.26}}, "structure": {"cell": {"a": 6.992, "b": 4.42, "c": 7.94, "beta": 90.58}, "sites": [["Ca", "2m", 0.2418, 0, 0.3749], ["Ca", "2m", 0.2703, 0, 0.8699], ["Ge", "1b", 0, 0.5, 0], ["Ge", "2n", 0.0731, 0.5, 0.651], ["Ge", "2n", 0.3812, 0.5, 0.1212], ["Si", "2n", 0.4171, 0.5, 0.6258]], "relaxed_in": "r²SCAN", "starting_structure": "a calculated one from the Alexandria database"}, "ground_state": {"method": "r²SCAN", "program": "our DFT code", "energy_above_hull_meV_per_atom": 67, "magnetic_order": "none"}, "notes_on_the_results": {"notes": ["Within 1.5 eV of the Fermi level the density of states, per eV and atom and averaged over about 0.1 eV, is highest (0.49) at −1.30 eV. Within 1.5 eV of the Fermi level it is lowest (0.23) at −0.55 eV."]}, "run_times": {"this_property": ["Our DFT code, r²SCAN single point with density of states, 2 runs (11 atoms, 200 k-points, 1,350-point k-mesh for the density of states): 38 to 40 s each on 16 vCPUs (AMD EPYC).", "Of these, the runs added for the analysis of the shells (methods run: r²SCAN) used 11 vCPU-minutes.", "Of these, the runs added for the analysis of the Fermi level (methods run: r²SCAN) used 10 vCPU-minutes.", "A calculation may also rest on runs that weren't added for it."]}}